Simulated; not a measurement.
{"formula": "Ta2NbB2", "space_group": "P4/mbm", "property": "orbital make-up of the electronic states", "method": {"name": "r²SCAN, with Löwdin's projections of the states", "program": "our DFT code", "known_error": "In our tests on 61 crystals, our DFT code and VASP agreed within 0.05 eV on a centre and 1 point on a share nine times in ten, but another choice of orbitals often changes a share by 10 to 60% of itself, and typically moves a centre by 0.1 eV, or by 0.3 for an early metal's d and 0.7 for a metal's p."}, "notes": ["Our DFT code projects the states on free atoms' orbitals, made orthogonal by Löwdin's method, and our own script averages over energy, so counts and shares are approximate.", "A shell's centre is the mean energy of the middle 80% of its filled states, over all its element's atoms, and its marks are the means around their 10% and 90% points. Its count includes its share of the bonds, so a formally empty shell has one too.", "Energies are from the Fermi level, and states are counted down to −17 eV. A shell may have gaps between its marks, so its centre is a mean and needn't be a level. Weight in a distant band can pull a mark far out, and the centre too.", "Densities of states are of both spins, and are converged to about 5%, except beside narrow peaks and in dips. Those at the Fermi level are averaged over about 0.1 eV, so beside a steep edge they take in its tail.", "The rest of the states lies in shells that aren't named, such as most elements' outer s, or in no orbital, as between the atoms. Most metals' empty p shells aren't projected on, so their neighbours' counts and shares take in part of that weight.", "These states are calculated without spin–orbit coupling, which would split Ta 5d."], "values": {"filled_shells": {"Ta 5d": {"electrons_per_atom": 3.9, "centre_eV": -2.74, "lower_mark_eV": -6.5, "upper_mark_eV": -0.8}, "Nb 4d": {"electrons_per_atom": 4.2, "centre_eV": -2.34, "lower_mark_eV": -5.5, "upper_mark_eV": -0.6}, "B 2p": {"electrons_per_atom": 2.6, "centre_eV": -3.61, "lower_mark_eV": -7.0, "upper_mark_eV": -1.5}}, "states_at_the_fermi_level_per_eV_per_atom": 0.24, "mean_states_per_eV_per_atom_in_ranges_from_the_fermi_level": {"−1.5 to 0 eV": 0.55, "−0.3 to 0 eV": 0.29, "0 to 0.3 eV": 0.22, "0 to 1.5 eV": 0.27}, "shares_at_the_fermi_level_percent": {"Ta 5d": 43, "Nb 4d": 34, "B 2p": 13, "the rest": 10}, "states_at_the_fermi_level_per_eV_per_atom_of_its_element": {"Ta 5d": 0.26, "Nb 4d": 0.42, "B 2p": 0.08}}, "structure": {"cell": {"a": 6.195, "c": 3.279}, "sites": [["Ta", "4g", 0.178, 0.678, 0], ["Nb", "2b", 0, 0, 0.5], ["B", "4h", 0.3932, 0.8932, 0.5]], "relaxed_in": "r²SCAN", "starting_structure": "a calculated one from the Open Quantum Materials Database"}, "ground_state": {"method": "r²SCAN", "program": "our DFT code", "energy_above_hull_meV_per_atom": 4, "magnetic_order": "none"}, "notes_on_the_results": {"notes": ["Within 1.5 eV of the Fermi level the density of states, per eV and atom and averaged over about 0.1 eV, is highest (0.91) at −1.35 eV. Within 1.5 eV of the Fermi level it is lowest (0.20) at +0.80 eV."]}, "run_times": {"this_property": ["Our DFT code, r²SCAN single point with density of states (10 atoms, 396 k-points, 2,420-point k-mesh for the density of states): 11 s on 16 vCPUs (AMD EPYC)."]}}